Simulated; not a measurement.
{"formula": "CoPdSe3", "space_group": "P-1", "property": "magnetic ground state among collinear orders", "method": {"name": "r²SCAN", "program": "dft", "known_error": "On metals of V to Ni other than oxides and halides in our tests, it told rightly whether a magnet has a net moment or is an antiferromagnet in 82 of 96, made strong magnets' net moments 14% too large on average, and gave moments to 13 of 22 that have no magnetic order. Its competing phases and elements may have used any of our builds. Put on one zero, their energies agreed within 0.13 meV per atom in nine of ten, but about one magnetic run in fifty ended in another state."}, "notes": ["The moments are spins alone, and a site's is that within a sphere whose radius is about 0.4 of its atom's shortest bond.", "A label such as Se3 counts that element's sites, in the structure's order.", "The polarisation is averaged over about 0.1 eV.", "Moments that are too large can reverse the polarisation's sign, as they do in iron.", "In our tests r²SCAN made most magnetic metals' net moments too large, a few by over half. A weak moment can be several times too large, and even a large one may not be real.", "Without a U, r²SCAN can turn an insulating sulfide or selenide with moments into a metal, as r²SCAN did GaV₄S₈ in our tests, though most such metals had no gap in HSE06 either."], "caution": "Some of these results are doubtful; see the notes after them.", "structure": {"cell": {"a": 3.754, "b": 6.665, "c": 7.953, "alpha": 82.78, "beta": 76.7, "gamma": 85.32}, "sites": [["Co", "2i", 0.1821, 0.3548, 0.166], ["Pd", "2i", 0.4765, 0.1427, 0.6357], ["Se", "2i", 0.0382, 0.3171, 0.4651], ["Se", "2i", 0.0847, 0.017, 0.1768], ["Se", "2i", 0.3439, 0.4251, 0.8607]], "relaxed_in": "r²SCAN", "starting_structure": "a calculated one from the Alexandria database"}, "values": {"magnetic_order": "ferromagnetic", "kind_of_order_is_decided_in_this_method": false, "net_moment_μB_per_formula_unit": 1.08, "magnetisation_T": 0.13, "site_moments_μB": {"Co": 1.04, "Pd": 0.06, "Se3": -0.06}, "spin_polarisation_at_fermi_level_percent": 8, "list_of_orders_from_another_structure_or_filling": [{"order": "spins opposed in half of the Co–Co pairs at 3.55 Å, none at 5.69 Å and none at 6.69 Å", "energy_meV_per_magnetic_atom": -18.2}, {"order": "spins opposed in half of the Co–Co pairs at 3.55 Å, all at 5.69 Å and all at 6.69 Å", "energy_meV_per_magnetic_atom": -16.7}, {"order": "spins opposed in half of the Co–Co pairs at 3.55 Å, all at 5.69 Å and none at 6.69 Å", "energy_meV_per_magnetic_atom": -16.6}, {"order": "spins opposed in half of the Co–Co pairs at 3.55 Å, none at 5.69 Å and all at 6.69 Å", "energy_meV_per_magnetic_atom": -11.8}, {"order": "spins opposed in all of the Co–Co pairs at 3.55 Å, all at 5.69 Å and all at 6.69 Å", "energy_meV_per_magnetic_atom": -1.4}, {"order": "parallel spins", "energy_meV_per_magnetic_atom": 0}]}, "ground_state": {"method": "r²SCAN", "program": "dft", "energy_above_hull_meV_per_atom": 111}, "notes_on_the_results": {"notes": ["By their coarse meshes of k-points, the list's energies can be several meV off.", "The runs in the list of orders had another structure, spin state or filling of the orbitals than the ground state, so their energies don't measure the coupling of its spins.", "The crystal's relaxation began in space group C2/m with 10 atoms in the primitive cell, and didn't keep that symmetry.", "The magnetic order is undecided, since the lowest states are too close to rank with confidence. One of them has opposed spins and no net moment, and the values are for another.", "This is the lowest state found from 18 collinear starts. The list's distances and energies, per Co, are from rougher runs with fewer k-points, on the structure to which parallel spins first relaxed. With the two compared states relaxed and with the full k-points, the best other state (spins opposed in half of the pairs at 3.55 Å, all at 5.69 Å and none at 6.69 Å) lies 2.4 meV per Co higher. The list leaves out further states, from −0.8 up.", "Parallel spins gain 33 meV per Co by a distortion that changes the crystal's symmetry, to which an opposed order led, and the comparison allows for that."]}}